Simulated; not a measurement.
{"formula": "ZnTe", "space_group": "Cmcm", "property": "band gap", "method": {"name": "HSE06, without phonons or spin–orbit coupling, but for the values that name the coupling", "program": "dft", "known_error": "In our tests HSE06 closed several narrow gaps, of up to 0.3 eV, and an optical one of 0.75 eV. A zero can also be false where the real crystal has a lower symmetry."}, "notes": ["The calculation keeps the crystal's symmetry, so it could miss a gap that needs orbitals or charges to order, or atoms to pair."], "caution": "The crystal's structure or ground state is in some doubt; see the notes after the results.", "values": {"band_gap_eV": 0.0, "band_gap_with_spin_orbit_eV": 0.0}, "measured": ["Measured on ZnTe (F-43m): band gap 2.26 eV.", "Measured on ZnTe (phase not stated): band gap 2.26 eV (300 K, direct; zincblende and wurtzite not distinguished)."], "structure": {"cell": {"a": 5.451, "b": 6.572, "c": 5.425}, "sites": [["Zn", "4c", 0, 0.1385, 0.25], ["Te", "4c", 0, 0.7305, 0.25]], "relaxed_in": "r²SCAN+rVV10", "starting_structure": "a calculated one from the Materials Project"}, "ground_state": {"method": "r²SCAN+rVV10", "program": "dft", "energy_above_hull_meV_per_atom": 271, "band_gap_eV": 0.0, "band_gap_with_spin_orbit_eV": 0.0, "magnetic_order": "none"}, "notes_on_the_results": {"notes": ["When HSE06 is made self-consistent with spin–orbit coupling, there is still no gap.", "The remaining notes are on the crystal's structure and ground state.", "Started from a learned potential's guess instead, DFT relaxes the crystal into another form, with space group P6_3/mmc and 29.08 Å³ per atom, which is 43 meV per atom lower.", "The crystal lies 271 meV per atom above another structure of this formula, a measured one (COD 1540181) in space group F-43m."]}, "run_times": {"this_property": ["HSE06 single point with band energies (4 atoms, 245 k-points, bands at 6 k-points): 59 s on 16 vCPUs (AMD EPYC).", "r²SCAN+SOC single point with band energies (4 atoms, 288 k-points, with a search for the band edges over many further k-points): 7 s on 16 vCPUs (AMD EPYC).", "HSE06+SOC single point with band energies (4 atoms, 245 k-points, bands at 3 k-points): 3.7 min on 16 vCPUs (AMD EPYC).", "r²SCAN single point, 2 runs (4 atoms): 4 s (108 k-points) and 17 s (2,304 k-points) on 4 vCPUs (AMD EPYC).", "r²SCAN single point with band energies (4 atoms, 432 k-points, bands at 365 k-points): 12 s on 4 vCPUs (AMD EPYC).", "Together these used 79 vCPU-minutes."]}}